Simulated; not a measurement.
{"formula": "Sr2Ga7Si", "space_group": "P-4m2", "property": "relaxed structure and formation energy", "method": {"name": "r²SCAN", "program": "dft", "known_error": "On alloys and other crystals with few anions or none in our tests, it missed measured formation enthalpies by 0.05 eV per atom and volumes by 1.5% on average. Its competing phases and elements may have used any of our builds. Put on one zero, their energies agreed within 0.13 meV per atom in nine of ten, but about one magnetic run in fifty ended in another state."}, "notes": ["A learned potential took the relaxation's first steps, and DFT finished it. No distortion of lower symmetry was looked for, except any that an order of spins or orbitals brings, so the crystal may be unstable against one.", "The hull is built from a list of measured and predicted phases of these elements, in the same method. Most of those were relaxed by a learned potential and then loosely by DFT, which in a few left the potential's cell as it was.", "The states at the Fermi level are averaged over about 0.1 eV.", "A label such as Ga1 counts that element's sites, in the structure's order.", "The formation energy is relative to fcc Sr (ferromagnetic in r²SCAN, unlike the real metal; the moments lower that metal by about 8 meV per Sr atom), α-Ga and diamond Si.", "Our list of phases has no other structure of this formula, so none was compared."], "values": {"formation_energy_eV_per_atom": -0.412, "energy_above_hull_meV_per_atom": 44, "cohesive_energy_eV_per_atom": 3.23, "band_gap_eV": 0.0, "states_at_fermi_level_per_eV_per_atom": 0.2, "unenhanced_sommerfeld_coefficient_mJ_per_K2_per_mol_of_atoms": 0.47, "density_g_per_cm3": 5.51, "volume_Å3_per_atom": 20.85, "magnetic_order": "none", "dimensions_of_bonding": 3, "is_polar": false, "nearest_neighbours_Å": {"Ga–Ga": 2.52, "Ga–Si": 2.6, "Sr–Ga": 3.4}, "neighbours": {"Sr": "14 Ga (8 at 3.40, 2 at 3.42 and 4 at 3.45 Å) and 2 Si at 3.42 Å", "Ga1 and Ga2": "8 Ga (4 at 2.63 and 4 at 3.16 Å) and 4 Sr at 3.45 Å [distorted cuboctahedron]", "Ga3": "4 Ga at 2.60 Å, 4 Si at 3.16 Å and 4 Sr at 3.42 Å", "Ga4": "3 Ga (1 at 2.52 and 2 at 2.60 Å), 2 Si at 2.60 Å and 4 Sr at 3.40 Å", "Ga5": "5 Ga (1 at 2.52 and 4 at 2.63 Å) and 4 Sr at 3.40 Å", "Si": "8 Ga (4 at 2.60 and 4 at 3.16 Å) and 4 Sr at 3.42 Å [distorted cuboctahedron]"}, "lowest_mixture_of_other_formulas": [{"formula": "SrGa4", "space_group": "I4/mmm", "share_of_atoms": 0.8, "formation_energy_eV_per_atom": -0.479, "structure_is_from": "the Materials Project"}, {"formula": "Sr2Ga3Si", "space_group": "Fmmm", "share_of_atoms": 0.12, "formation_energy_eV_per_atom": -0.607, "structure_is_from": "OQMD"}, {"formula": "Si", "share_of_atoms": 0.08}], "energy_above_that_mixture_meV_per_atom": 44}, "structure": {"cell": {"a": 4.468, "c": 10.446}, "sites": [["Sr", "2g", 0, 0.5, 0.2522], ["Ga", "1a", 0, 0, 0], ["Ga", "1b", 0.5, 0.5, 0], ["Ga", "1c", 0.5, 0.5, 0.5], ["Ga", "2g", 0, 0.5, 0.6265], ["Ga", "2g", 0, 0.5, 0.8675], ["Si", "1d", 0, 0, 0.5]], "relaxed_in": "r²SCAN", "before_relaxation": {"source": "a guess, made by putting other elements into a known structure and scaling its cell", "space_group": "P-4m2", "cell": {"a": 4.51, "c": 10.674}, "sites": [["Sr", "2g", 0, 0.5, 0.2478], ["Ga", "1a", 0, 0, 0], ["Ga", "1b", 0.5, 0.5, 0], ["Ga", "1c", 0.5, 0.5, 0.5], ["Ga", "2g", 0, 0.5, 0.632], ["Ga", "2g", 0, 0.5, 0.8698], ["Si", "1d", 0, 0, 0.5]]}}, "notes_on_the_results": {"notes": ["No moments survive from a start with parallel spins."]}, "run_times": {"relaxation_and_ground_state": ["The learned potential PET-MAD, first guess at the structure, which DFT may not use (10 atoms): 10 s on 4 vCPUs (Intel Xeon).", "r²SCAN single point, 4 runs (10 atoms): from 12 s (192 k-points, light settings) to 24 s (432 k-points) on 4 vCPUs, summing to 71 s.", "r²SCAN relaxation (10 atoms, 196 k-points, 5 steps): 10 s on 16 vCPUs (AMD EPYC).", "r²SCAN single point with band energies (10 atoms, 256 k-points, bands at 121 k-points): 15 s on 16 vCPUs (AMD EPYC).", "Together these used 12 vCPU-minutes."]}}